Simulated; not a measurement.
{"material": "amorphous SiO₂/largely crystalline HfO₂ with an oxide layer of 75% Ti and 25% Lu", "family": "dipole layers between amorphous silica and largely crystalline hafnia", "design": {"dopant": "Ti", "codopant": "Lu", "share": 25}, "added_cations_1e14_per_cm2": {"Lu": 1.81, "Ti": 5.44}, "method": "Learned potentials made this structure. NEP89 quenched the two films, and PET-MAD relaxed them, and then, with every mass set to 25 u, melted the middle of the stack at 5000 K, held it at 3200 K for 4.5 ps, cooled it to 1400 K in 9 ps and then to 100 K, and relaxed it. r²SCAN at 500 eV (PAW, Γ point, dipole correction) then relaxed it for up to 12 steps, towards 0.12 eV/Å. Atoms tagged 0 stayed where the potentials put them, and those tagged 2 moved as one body. The undoped stacks' and crystalline oxides' values were calculated beforehand in the DFT code, with the same PAW files. A threshold shift is the vacuum step of a blank, which is the same stack with a layer of HfO₂, less this stack's.", "check_against_measurements": "This method missed its check: for six elements, differences between mean shifts were 0.32 V off, where 0.25 was allowed and predicting no change gives 0.44. That supports a large change's direction, and not its size. The other quantities are unchecked. No measured shift was compared for Lu. Measured with Ti alone, in other stacks: about +0.25 V for 1 nm of its oxide (Maeng et al., Applied Physics Letters 96, 082905, 2010).", "limits": "There is no silicon channel, gate metal or fixed charge, and the layer was put at the interface by hand. The potentials have no explicit long-range electrostatics. PET-MAD's energies favour large dipoles more than r²SCAN's do, so it probably exaggerates differences between layers. The slab's free faces can set its gap. The melt's height is fixed by an assumed volume for each oxide, which the added thickness mostly repeats.", "note": "This is one small glass. Its step scatters from glass to glass by 0.6 to 1.2 V, depending on the layer, so only the mean of many is a prediction. A state's shares are as the DFT code divides it among the atoms, and another division would give other shares.", "zero_of_the_shifts": "The blank only adds HfO₂ to HfO₂, which should shift nothing, yet its vacuum step lies 0.26 ± 0.05 V from that of the stack with no layer, for an unknown cause. So the zero of these shifts is unsure by about that much, and those from the blank were mostly more negative than the measured ones. This layer's mean shift is negative from the blank and positive from the stack with no layer, so the calculation doesn't show which way it moves a threshold.", "threshold_shift_of_all_cells_V": {"mean": -0.099, "standard_error": 0.064, "cells": 126, "mean_from_the_stack_with_no_layer": 0.167}, "r2SCAN": {"vacuum_step_hafnia_less_silica_eV": -0.696, "slab_gap_eV": 2.768, "highest_filled_state_shares": {"O": 0.95, "Si": 0.0, "Hf": 0.05, "Ti": 0.0, "Lu": 0.0}, "lowest_empty_state_shares": {"O": 0.2, "Si": 0.01, "Hf": 0.02, "Ti": 0.76, "Lu": 0.0}, "threshold_shift_V": -0.926, "largest_force_left_eV_per_angstrom": 0.079, "dopants": {"Lu": {"effective_coordination_number": 5.34, "oxygen_bond_angstrom": 2.192, "share_of_its_oxygens_on_Si": 0.08, "share_of_its_oxygens_on_Hf": 0.83}, "Ti": {"effective_coordination_number": 4.18, "oxygen_bond_angstrom": 1.859, "share_of_its_oxygens_on_Si": 0.4, "share_of_its_oxygens_on_Hf": 0.68}}, "Si_O_Si_bridges": 42, "oxygens_on_one_Si": 12, "O_O_bonds": 0}, "structure_from_the_learned_potentials": {"cell_angstrom": [10.5, 10.5, 29.0], "elements": "O Si O Si O O O Si Si Si Si O O O O O O O Si O O O O O O O O Si Si O O O Si Si Si Si O O O O O Si O Si Si O O Si O O O Si Si Si O O Si O O O O O O O O O O Si Si O O Si O O O O Hf O Hf O Hf O O O O O O O Hf O O O O Hf O Hf Hf Hf Hf Hf O O O O O O O O Hf Hf O O O O O O O O Hf Hf O O Hf O Hf O O Hf O Hf O Hf O O Hf O Hf O Hf Hf O Hf O O Ti O O O O Lu Ti Ti O O Ti Lu Ti O O Ti O O O O O O O", "tags": "11100011011101111000110011011101001011001111000111100000000100000100000112211211111112122112122122112222121111211122211212222222211211212212112211111111111111111111111", "positions_angstrom": [[6.571, 7.625, 13.281], [1.952, 8.704, 17.392], [6.22, 2.657, 9.483], [8.991, 2.382, 6.387], [5.299, 9.043, 7.286], [9.316, 6.219, 5.301], [3.174, 6.276, 19.151], [7.645, 0.718, 11.57], [4.609, 7.704, 7.869], [1.564, 3.933, 11.445], [5.403, 2.264, 10.843], [2.042, 0.358, 10.66], [9.418, 9.768, 7.648], [0.076, 10.217, 12.111], [6.932, 5.625, 9.684], [2.711, 4.186, 12.572], [4.329, 5.138, 9.547], [3.86, 3.095, 8.174], [1.38, 1.75, 6.746], [6.755, 5.609, 5.293], [1.856, 0.866, 13.473], [4.925, 7.593, 9.462], [10.026, 8.776, 5.3], [5.055, 3.831, 6.034], [5.942, 3.344, 11.929], [8.361, 1.229, 10.174], [8.08, 2.36, 7.741], [5.449, 6.154, 10.064], [9.726, 5.944, 11.446], [8.173, 9.668, 11.774], [10.437, 7.407, 7.499], [6.03, 0.816, 11.341], [5.292, 5.45, 5.967], [2.692, 6.386, 6.318], [2.856, 1.134, 9.491], [8.342, 5.941, 8.927], [5.29, 6.155, 11.656], [9.652, 5.715, 9.829], [0.071, 2.704, 6.659], [8.96, 0.892, 5.682], [2.006, 4.16, 9.876], [1.234, 0.868, 11.978], [0.888, 2.451, 11.631], [9.676, 9.057, 11.442], [9.948, 10.167, 6.15], [8.339, 5.241, 7.486], [8.464, 3.611, 5.468], [7.371, 1.645, 8.96], [10.184, 8.883, 9.91], [9.731, 7.496, 11.967], [3.816, 2.101, 10.504], [4.161, 2.634, 6.652], [5.199, 0.071, 7.801], [8.218, 5.172, 5.867], [0.951, 0.298, 6.148], [2.693, 2.35, 5.98], [10.4, 7.28, 5.868], [2.547, 5.174, 7.411], [3.906, 0.121, 8.779], [0.51, 5.105, 11.899], [8.208, 7.57, 8.768], [5.4, 6.366, 7.334], [3.919, 6.022, 5.284], [6.625, 0.3, 8.509], [1.715, 1.569, 8.309], [6.807, 0.263, 13.97], [4.995, 1.237, 6.675], [9.597, 8.398, 8.498], [3.162, 4.442, 8.739], [3.12, 7.67, 7.212], [1.366, 6.71, 5.466], [5.673, 6.312, 13.191], [9.859, 0.65, 15.077], [1.837, 9.715, 23.712], [1.838, 6.218, 23.716], [3.109, 0.685, 15.879], [7.193, 2.214, 17.779], [1.835, 2.715, 23.712], [9.243, 10.168, 16.857], [8.756, 2.956, 16.592], [4.413, 0.926, 19.504], [2.927, 3.946, 18.267], [0.246, 6.025, 20.143], [0.328, 2.802, 19.924], [4.037, 3.639, 14.966], [4.242, 4.468, 21.703], [5.527, 6.229, 20.063], [9.491, 4.473, 21.702], [2.988, 7.966, 23.288], [0.987, 7.477, 17.941], [2.916, 9.165, 18.626], [9.495, 7.965, 21.703], [8.283, 2.919, 19.371], [2.984, 0.966, 23.285], [6.762, 0.968, 21.899], [2.172, 5.781, 17.464], [0.402, 9.716, 22.183], [5.652, 6.217, 22.187], [4.312, 7.928, 19.587], [5.658, 4.519, 15.88], [9.488, 0.972, 21.7], [1.517, 4.468, 21.898], [9.528, 9.72, 23.651], [9.526, 2.72, 23.652], [0.012, 9.808, 20.069], [9.53, 6.217, 23.658], [8.548, 6.019, 18.51], [5.37, 8.003, 17.886], [1.434, 2.537, 18.118], [9.554, 4.55, 19.467], [6.766, 4.469, 21.897], [5.276, 9.698, 20.094], [5.37, 1.193, 17.757], [1.118, 2.547, 15.992], [4.238, 0.967, 21.702], [7.089, 6.217, 23.716], [4.279, 9.718, 23.66], [6.407, 2.643, 15.512], [8.215, 1.718, 14.735], [8.233, 0.968, 23.284], [10.469, 1.066, 17.879], [4.279, 6.215, 23.656], [8.238, 7.966, 23.287], [1.522, 7.967, 21.896], [2.984, 4.465, 23.286], [7.086, 2.719, 23.714], [6.769, 7.966, 21.898], [5.648, 2.718, 22.186], [7.088, 9.716, 23.713], [9.552, 1.074, 19.668], [8.045, 0.436, 18.642], [5.65, 9.716, 22.187], [2.601, 1.335, 19.065], [9.358, 5.96, 15.887], [0.399, 2.718, 22.183], [0.382, 4.474, 17.779], [8.236, 4.468, 23.286], [1.513, 0.967, 21.896], [4.608, 4.577, 19.342], [0.401, 6.218, 22.187], [5.238, 2.721, 20.043], [10.156, 4.139, 15.743], [4.244, 7.973, 21.705], [4.276, 2.717, 23.655], [1.47, 0.811, 15.288], [7.526, 0.602, 16.329], [8.12, 1.911, 12.612], [5.407, 9.026, 15.38], [4.14, 5.64, 16.706], [9.926, 7.841, 19.494], [4.829, 7.471, 16.345], [3.033, 4.857, 14.24], [0.993, 9.676, 16.487], [5.989, 4.022, 17.838], [8.243, 6.925, 16.844], [5.195, 0.734, 15.678], [6.978, 9.003, 14.385], [6.544, 6.427, 16.13], [8.354, 8.606, 15.453], [7.543, 3.871, 12.772], [1.597, 5.166, 15.387], [8.383, 5.184, 11.952], [8.847, 8.457, 17.813], [8.925, 3.634, 14.143], [2.915, 7.753, 16.44], [6.47, 5.005, 13.859], [4.316, 6.307, 14.116]]}, "structure_after_r2SCAN": {"cell_angstrom": [10.5, 10.5, 29.0], "elements": "O Si O Si O O O Si Si Si Si O O O O O O O Si O O O O O O O O Si Si O O O Si Si Si Si O O O O O Si O Si Si O O Si O O O Si Si Si O O Si O O O O O O O O O O Si Si O O Si O O O O Hf O Hf O Hf O O O O O O O Hf O O O O Hf O Hf Hf Hf Hf Hf O O O O O O O O Hf Hf O O O O O O O O Hf Hf O O Hf O Hf O O Hf O Hf O Hf O O Hf O Hf O Hf Hf O Hf O O Ti O O O O Lu Ti Ti O O Ti Lu Ti O O Ti O O O O O O O", "tags": "11100011011101111000110011011101001011001111000111100000000100000100000112211211111112122112122122112222121111211122211212222222211211212212112211111111111111111111111", "positions_angstrom": [[6.657, 7.445, 13.33], [1.999, 8.434, 17.43], [6.207, 2.635, 9.491], [8.991, 2.382, 6.387], [5.299, 9.043, 7.286], [9.316, 6.219, 5.301], [3.239, 5.998, 19.208], [7.647, 0.63, 11.535], [4.609, 7.704, 7.869], [1.583, 3.884, 11.452], [5.415, 2.211, 10.858], [2.036, 0.339, 10.653], [9.418, 9.768, 7.648], [0.066, 10.166, 12.096], [6.935, 5.631, 9.692], [2.731, 4.095, 12.585], [4.326, 5.143, 9.54], [3.86, 3.095, 8.174], [1.38, 1.75, 6.746], [6.755, 5.609, 5.293], [1.849, 0.795, 13.469], [4.928, 7.583, 9.467], [10.026, 8.776, 5.3], [5.055, 3.831, 6.034], [5.994, 3.25, 11.957], [8.358, 1.231, 10.172], [8.08, 2.36, 7.741], [5.449, 6.144, 10.084], [9.736, 5.877, 11.453], [8.176, 9.583, 11.648], [10.437, 7.407, 7.499], [6.032, 0.744, 11.316], [5.292, 5.45, 5.967], [2.692, 6.386, 6.318], [2.855, 1.128, 9.496], [8.342, 5.941, 8.927], [5.298, 6.078, 11.681], [9.636, 5.672, 9.834], [0.071, 2.704, 6.659], [8.96, 0.892, 5.682], [2.021, 4.118, 9.882], [1.223, 0.825, 11.978], [0.876, 2.413, 11.639], [9.691, 8.994, 11.412], [9.948, 10.167, 6.15], [8.339, 5.241, 7.486], [8.464, 3.611, 5.468], [7.369, 1.645, 8.96], [10.24, 8.828, 9.894], [9.737, 7.438, 11.953], [3.824, 2.075, 10.516], [4.161, 2.634, 6.652], [5.199, 0.071, 7.801], [8.218, 5.172, 5.867], [0.951, 0.298, 6.148], [2.693, 2.35, 5.98], [10.4, 7.28, 5.868], [2.547, 5.174, 7.411], [3.906, 0.121, 8.779], [0.552, 5.079, 11.884], [8.208, 7.57, 8.768], [5.4, 6.366, 7.334], [3.919, 6.022, 5.284], [6.625, 0.3, 8.509], [1.715, 1.569, 8.309], [6.893, 0.012, 13.994], [4.995, 1.237, 6.675], [9.597, 8.398, 8.498], [3.162, 4.442, 8.739], [3.12, 7.67, 7.212], [1.366, 6.71, 5.466], [5.716, 6.159, 13.221], [9.917, 0.418, 15.123], [1.888, 9.445, 23.789], [1.889, 5.947, 23.794], [3.17, 0.381, 15.836], [7.27, 1.964, 17.83], [1.886, 2.445, 23.79], [9.305, 9.913, 16.913], [8.82, 2.695, 16.632], [4.5, 0.667, 19.574], [2.993, 3.684, 18.317], [0.313, 5.753, 20.212], [0.401, 2.531, 19.999], [4.109, 3.458, 14.938], [4.293, 4.198, 21.78], [5.575, 5.96, 20.129], [9.543, 4.203, 21.779], [3.039, 7.696, 23.365], [1.041, 7.203, 17.987], [2.957, 8.87, 18.679], [9.546, 7.695, 21.78], [8.356, 2.653, 19.42], [3.035, 0.696, 23.362], [6.814, 0.698, 21.976], [2.234, 5.51, 17.529], [0.453, 9.445, 22.26], [5.704, 5.947, 22.264], [4.352, 7.663, 19.665], [5.718, 4.277, 15.922], [9.54, 0.702, 21.777], [1.568, 4.198, 21.975], [9.579, 9.449, 23.728], [9.577, 2.45, 23.73], [0.069, 9.538, 20.142], [9.581, 5.947, 23.736], [8.607, 5.74, 18.569], [5.404, 7.729, 17.962], [1.507, 2.257, 18.199], [9.629, 4.281, 19.544], [6.818, 4.198, 21.974], [5.328, 9.428, 20.166], [5.436, 0.935, 17.806], [1.204, 2.276, 16.072], [4.289, 0.697, 21.78], [7.14, 5.947, 23.793], [4.33, 9.448, 23.738], [6.466, 2.413, 15.522], [8.272, 1.482, 14.761], [8.285, 0.698, 23.362], [10.543, 0.794, 17.959], [4.33, 5.945, 23.733], [8.289, 7.696, 23.364], [1.573, 7.696, 21.974], [3.036, 4.195, 23.364], [7.137, 2.449, 23.791], [6.82, 7.696, 21.976], [5.7, 2.448, 22.264], [7.139, 9.446, 23.79], [9.611, 0.805, 19.736], [8.123, 0.178, 18.673], [5.701, 9.446, 22.265], [2.69, 1.057, 19.112], [9.437, 5.701, 15.977], [0.45, 2.448, 22.261], [0.434, 4.194, 17.838], [8.287, 4.198, 23.363], [1.564, 0.696, 21.973], [4.67, 4.307, 19.41], [0.452, 5.948, 22.264], [5.314, 2.456, 20.109], [10.228, 3.888, 15.812], [4.295, 7.703, 21.783], [4.327, 2.447, 23.732], [1.516, 0.588, 15.295], [7.593, 0.365, 16.362], [8.131, 1.745, 12.649], [5.478, 8.802, 15.484], [4.19, 5.385, 16.73], [9.99, 7.577, 19.564], [4.88, 7.224, 16.408], [3.086, 4.7, 14.278], [1.046, 9.421, 16.533], [6.028, 3.75, 17.876], [8.313, 6.669, 16.927], [5.263, 0.506, 15.719], [7.04, 8.776, 14.5], [6.607, 6.174, 16.206], [8.442, 8.356, 15.532], [7.61, 3.731, 12.825], [1.652, 4.904, 15.446], [8.436, 5.073, 12.005], [8.908, 8.202, 17.888], [8.975, 3.43, 14.19], [2.967, 7.494, 16.475], [6.517, 4.85, 13.891], [4.374, 6.157, 14.165]]}, "run_times": ["melt and quench of 2 cells with the learned potential PET-MAD, 64 runs (167 atoms): 2,076 to 5,847 s each on 4 vCPUs (AMD EPYC, Intel Xeon).", "r²SCAN relaxation, 128 runs (167 atoms): 122 to 1,165 s each on 16 vCPUs (AMD EPYC, Intel Xeon).", "HSE06 single point, 4 runs (167 atoms): 754 to 1,381 s each on 16 vCPUs (Intel Xeon)."]}